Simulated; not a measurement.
{"formula": "InAl2Sb3", "space_group": "Cc", "property": "Bader charges", "method": {"name": "r²SCAN+rVV10, with Bader's analysis of the density", "program": "our DFT code", "known_error": "In our tests on over 100 crystals, our DFT code's and VASP's mean charges of an element differed by 0.01 e in the median, and by about 0.3 e at most, in perchlorates, where our DFT code's match a calculation with all the electrons."}, "notes": ["Sites are numbered by element in the order of the structure's list, and are given only where an element's atoms differ by 0.05 e or more.", "A Bader charge is not an oxidation state: in a salt it's usually smaller, and in an alloy it also counts how the atoms share the space.", "Our own script averages the atoms' charges, and gives any maximum of the density on a bond between two like atoms of a non-metal or metalloid to those atoms.", "The values leave out spin–orbit coupling.", "The remaining notes are on the crystal's structure and ground state.", "The gap in r²SCAN+rVV10 is typically 20 to 30% too narrow, by our tests.", "With spin–orbit coupling a gap in r²SCAN+rVV10 is usually too narrow, so it needn't be nearer the real one than the gap without."], "values": {"mean_charges_e": {"In": 0.53, "Al": 1.8, "Sb": -1.38}, "charges_of_unlike_sites_e": {"Sb1": -1.48, "Sb2": -1.48, "Sb3": -1.18}, "mean_basin_volumes_Å3": {"In": 26.7, "Al": 10.3, "Sb": 45.9}}, "structure": {"cell": {"a": 7.675, "b": 13.309, "c": 7.672, "beta": 109.29}, "sites": [["In", "4a", 0, 0.0854, 0], ["Al", "4a", 0.0004, 0.253, 0.5007], ["Al", "4a", 0.0006, 0.4171, 1.0001], ["Sb", "4a", 0.1111, 0.4177, 0.3687], ["Sb", "4a", 0.1312, 0.2583, 0.8703], ["Sb", "4a", 0.1344, 0.091, 0.3869]], "relaxed_in": "r²SCAN+rVV10", "starting_structure": "a calculated one from the Alexandria database"}, "ground_state": {"method": "r²SCAN+rVV10", "program": "our DFT code", "energy_above_hull_meV_per_atom": 2, "magnetic_order": "none"}, "run_times": {"this_property": ["Our DFT code, r²SCAN+rVV10 single point with Bader charges (12 atoms, 5×5×5 k-mesh): 31 s on 16 vCPUs (AMD EPYC)."]}}